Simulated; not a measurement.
{"material": "amorphous SiO₂/largely crystalline HfO₂ with an oxide layer of 50% Ga and 50% Mo", "family": "dipole layers between amorphous silica and largely crystalline hafnia", "design": {"dopant": "Ga", "codopant": "Mo", "share": 50}, "added_cations_1e14_per_cm2": {"Ga": 3.63, "Mo": 3.63}, "method": "Learned potentials made this structure. NEP89 quenched the two films, and PET-MAD relaxed them, and then, with every mass set to 25 u, melted the middle of the stack at 5000 K, held it at 3200 K for 4.5 ps, cooled it to 1400 K in 9 ps and then to 100 K, and relaxed it. r²SCAN at 500 eV (PAW, Γ point, dipole correction) then relaxed it for up to 12 steps, towards 0.12 eV/Å. Atoms tagged 0 stayed where the potentials put them, and those tagged 2 moved as one body. The undoped stacks' and crystalline oxides' values were calculated beforehand in the DFT code, with the same PAW files. A threshold shift is the vacuum step of a blank, which is the same stack with a layer of HfO₂, less this stack's.", "check_against_measurements": "This method missed its check: for six elements, differences between mean shifts were 0.32 V off, where 0.25 was allowed and predicting no change gives 0.44. That supports a large change's direction, and not its size. The other quantities are unchecked. No measured shift was compared for Ga. No measured shift was compared for Mo.", "limits": "There is no silicon channel, gate metal or fixed charge, and the layer was put at the interface by hand. The potentials have no explicit long-range electrostatics. PET-MAD's energies favour large dipoles more than r²SCAN's do, so it probably exaggerates differences between layers. The slab's free faces can set its gap. The melt's height is fixed by an assumed volume for each oxide, which the added thickness mostly repeats.", "note": "This is one small glass. Its step scatters from glass to glass by 0.6 to 1.2 V, depending on the layer, so only the mean of many is a prediction. A state's shares are as the DFT code divides it among the atoms, and another division would give other shares.", "zero_of_the_shifts": "The blank only adds HfO₂ to HfO₂, which should shift nothing, yet its vacuum step lies 0.26 ± 0.05 V from that of the stack with no layer, for an unknown cause. So the zero of these shifts is unsure by about that much, and those from the blank were mostly more negative than the measured ones.", "threshold_shift_of_all_cells_V": {"mean": -0.004, "standard_error": 0.075, "cells": 128, "mean_from_the_stack_with_no_layer": 0.261}, "r2SCAN": {"vacuum_step_hafnia_less_silica_eV": -2.836, "slab_gap_eV": 1.707, "highest_filled_state_shares": {"O": 0.96, "Si": 0.04, "Hf": 0.0, "Mo": 0.0, "Ga": 0.0}, "lowest_empty_state_shares": {"O": 0.36, "Si": 0.0, "Hf": 0.04, "Mo": 0.6, "Ga": 0.01}, "threshold_shift_V": 0.979, "largest_force_left_eV_per_angstrom": 0.076, "dopants": {"Ga": {"effective_coordination_number": 3.98, "oxygen_bond_angstrom": 1.853, "share_of_its_oxygens_on_Si": 0.19, "share_of_its_oxygens_on_Hf": 0.62}, "Mo": {"effective_coordination_number": 4.29, "oxygen_bond_angstrom": 1.81, "share_of_its_oxygens_on_Si": 0.11, "share_of_its_oxygens_on_Hf": 0.53}}, "Si_O_Si_bridges": 45, "oxygens_on_one_Si": 6, "O_O_bonds": 0}, "structure_from_the_learned_potentials": {"cell_angstrom": [10.5, 10.5, 30.0], "elements": "O O Si O Si O O O O O Si Si O O O O O O O Si O O Si O O O O O Si O O O O Si O Si O Si O O Si O O O Si O O O Si O Si Si Si Si Si O O O O O O O O O Si Si Si Si O Si O Si Hf O O O Hf Hf O O O O O O Hf Hf O O O O O O O O O O O O O O O Hf Hf O O Hf Hf O O Hf Hf O O O Hf O O Hf Hf Hf O Hf O O O O O Hf O O Hf Hf O Hf O O O O Hf Hf O O Hf Hf O O O O O O O O O O Mo O Mo O Ga O Mo O O O Ga Mo O Ga O Ga", "tags": "00010011011110000011101100110101000001010110010010111111110011111000000011221221212122212111122122222211211112222122112211212112221121111212111211111111111111111111111111", "positions_angstrom": [[3.497, 2.172, 6.367], [4.709, 10.22, 8.694], [0.591, 2.062, 8.729], [7.304, 2.463, 9.022], [2.102, 1.363, 6.378], [1.678, 7.81, 5.27], [0.727, 1.879, 10.316], [3.491, 3.79, 11.686], [9.574, 1.588, 8.386], [8.581, 0.73, 10.663], [7.106, 3.893, 9.652], [9.605, 4.851, 11.284], [6.003, 3.863, 10.813], [1.025, 2.388, 5.712], [9.637, 4.157, 6.46], [4.038, 8.484, 5.922], [7.383, 0.137, 8.336], [5.687, 0.768, 6.527], [4.59, 8.226, 11.02], [4.793, 4.718, 11.472], [8.574, 4.191, 10.219], [10.448, 8.305, 9.002], [4.67, 1.024, 9.677], [0.669, 9.198, 14.748], [1.365, 6.654, 7.65], [8.922, 6.267, 8.081], [8.421, 7.751, 10.512], [2.324, 7.711, 9.911], [2.509, 8.99, 6.028], [8.698, 9.628, 12.591], [2.26, 10.498, 5.502], [3.381, 1.325, 10.598], [4.19, 7.248, 8.298], [8.236, 1.189, 9.204], [9.948, 6.637, 5.735], [6.011, 10.142, 7.669], [7.526, 5.428, 6.041], [3.889, 7.268, 9.904], [5.747, 3.474, 6.442], [4.457, 7.548, 13.753], [4.978, 2.168, 6.982], [10.28, 6.012, 10.364], [0.304, 3.903, 11.783], [4.911, 2.234, 8.625], [9.001, 5.64, 6.589], [7.397, 7.477, 12.954], [5.216, 6.1, 6.402], [1.629, 1.094, 7.926], [0.537, 2.322, 11.865], [0.963, 3.523, 8.089], [4.25, 8.619, 12.574], [9.464, 7.068, 9.432], [5.742, 0.794, 12.41], [3.342, 2.22, 11.98], [8.626, 8.082, 12.132], [4.231, 5.79, 10.406], [1.725, 6.731, 14.36], [1.905, 1.975, 12.646], [6.573, 4.87, 8.495], [2.074, 9.091, 7.58], [7.213, 1.218, 12.932], [5.845, 0.818, 10.78], [9.864, 1.563, 12.686], [4.613, 1.836, 12.905], [8.593, 0.676, 12.262], [6.244, 4.941, 6.888], [4.938, 7.596, 6.93], [1.471, 7.997, 8.576], [6.199, 8.6, 7.202], [1.042, 6.544, 6.051], [1.518, 5.007, 5.767], [0.704, 3.779, 6.487], [9.816, 9.021, 20.575], [10.122, 2.308, 19.067], [6.379, 6.5, 22.915], [9.879, 3.977, 22.725], [6.408, 3.61, 20.624], [8.129, 5.385, 23.207], [8.125, 9.264, 24.661], [8.043, 10.36, 20.857], [6.379, 3.976, 22.724], [1.346, 5.81, 17.705], [2.879, 6.499, 22.917], [1.074, 10.317, 21.082], [4.628, 5.386, 23.207], [1.127, 0.137, 23.193], [8.132, 6.825, 24.727], [8.083, 5.066, 21.062], [9.878, 1.256, 22.907], [2.626, 8.918, 12.647], [8.151, 7.782, 20.704], [8.193, 2.562, 20.692], [4.634, 5.106, 21.056], [4.626, 9.265, 24.665], [4.629, 6.824, 24.73], [1.473, 0.992, 17.25], [6.376, 9.228, 22.712], [4.627, 4.011, 24.676], [9.879, 6.502, 22.905], [4.627, 1.569, 24.722], [9.879, 9.231, 22.71], [6.38, 7.974, 24.298], [5.348, 6.858, 15.326], [4.653, 2.513, 20.926], [2.879, 9.226, 22.711], [8.103, 6.203, 19.302], [9.952, 3.62, 20.648], [4.622, 10.28, 21.143], [4.312, 6.176, 16.929], [1.128, 5.385, 23.206], [9.879, 7.973, 24.292], [1.129, 4.011, 24.678], [1.128, 1.568, 24.724], [6.878, 5.594, 15.057], [2.879, 7.974, 24.298], [2.878, 1.252, 22.906], [9.921, 5.116, 19.316], [4.51, 0.988, 19.495], [9.879, 2.718, 24.305], [6.378, 2.718, 24.304], [2.78, 3.452, 16.193], [1.192, 1.035, 19.418], [8.127, 4.011, 24.68], [3.493, 4.644, 18.887], [2.877, 3.975, 22.722], [4.713, 7.744, 20.701], [1.317, 5.186, 20.847], [4.627, 0.136, 23.192], [1.124, 6.824, 24.728], [6.378, 1.252, 22.909], [8.41, 1.247, 19.072], [2.983, 3.653, 20.6], [8.128, 1.569, 24.726], [2.877, 8.788, 20.648], [1.214, 2.581, 20.933], [6.286, 2.043, 19.065], [4.56, 1.144, 17.242], [1.127, 9.264, 24.664], [4.731, 6.254, 19.273], [8.128, 0.139, 23.192], [5.236, 9.852, 12.907], [6.042, 8.492, 16.013], [6.393, 8.904, 20.626], [2.878, 2.718, 24.302], [8.169, 2.863, 17.562], [9.998, 7.518, 18.932], [8.255, 5.662, 17.316], [10.175, 7.632, 12.545], [1.018, 7.805, 20.808], [5.757, 9.908, 19.002], [6.387, 5.001, 19.148], [2.85, 10.127, 19.209], [8.756, 5.148, 12.594], [9.923, 10.305, 19.045], [0.912, 6.416, 19.347], [2.953, 0.897, 14.98], [1.169, 8.118, 13.556], [6.241, 3.209, 15.942], [2.93, 4.978, 17.156], [7.508, 0.303, 17.335], [7.866, 4.203, 16.296], [6.54, 7.57, 18.743], [5.437, 5.256, 12.835], [9.084, 3.917, 15.182], [6.382, 1.826, 17.097], [2.911, 1.643, 16.467], [2.752, 7.141, 19.292], [7.176, 5.68, 13.187], [2.882, 2.19, 19.095], [6.558, 9.186, 17.528]]}, "structure_after_r2SCAN": {"cell_angstrom": [10.5, 10.5, 30.0], "elements": "O O Si O Si O O O O O Si Si O O O O O O O Si O O Si O O O O O Si O O O O Si O Si O Si O O Si O O O Si O O O Si O Si Si Si Si Si O O O O O O O O O Si Si Si Si O Si O Si Hf O O O Hf Hf O O O O O O Hf Hf O O O O O O O O O O O O O O O Hf Hf O O Hf Hf O O Hf Hf O O O Hf O O Hf Hf Hf O Hf O O O O O Hf O O Hf Hf O Hf O O O O Hf Hf O O Hf Hf O O O O O O O O O O Mo O Mo O Ga O Mo O O O Ga Mo O Ga O Ga", "tags": "00010011011110000011101100110101000001010110010010111111110011111000000011221221212122212111122122222211211112222122112211212112221121111212111211111111111111111111111111", "positions_angstrom": [[3.497, 2.172, 6.367], [4.709, 10.22, 8.694], [0.591, 2.062, 8.729], [7.291, 2.458, 9.086], [2.102, 1.363, 6.378], [1.678, 7.81, 5.27], [0.741, 1.892, 10.319], [3.52, 3.845, 11.673], [9.574, 1.588, 8.386], [8.591, 0.707, 10.657], [7.125, 3.914, 9.658], [9.629, 4.862, 11.254], [6.063, 3.943, 10.862], [1.025, 2.388, 5.712], [9.637, 4.157, 6.46], [4.038, 8.484, 5.922], [7.383, 0.137, 8.336], [5.687, 0.768, 6.527], [4.549, 8.319, 11.012], [4.825, 4.776, 11.501], [8.614, 4.207, 10.178], [10.448, 8.305, 9.002], [4.676, 1.025, 9.674], [0.617, 9.257, 14.789], [1.365, 6.654, 7.65], [8.922, 6.267, 8.081], [8.458, 7.727, 10.545], [2.318, 7.708, 9.913], [2.509, 8.99, 6.028], [8.842, 9.623, 12.581], [2.26, 10.498, 5.502], [3.402, 1.353, 10.61], [4.19, 7.248, 8.298], [8.236, 1.189, 9.204], [9.948, 6.637, 5.735], [6.011, 10.142, 7.669], [7.526, 5.428, 6.041], [3.892, 7.314, 9.901], [5.747, 3.474, 6.442], [4.442, 7.606, 13.725], [4.978, 2.168, 6.982], [10.322, 6.018, 10.349], [0.316, 3.924, 11.791], [4.911, 2.234, 8.625], [9.001, 5.64, 6.589], [7.424, 7.526, 12.976], [5.216, 6.1, 6.402], [1.629, 1.094, 7.926], [0.564, 2.346, 11.861], [0.963, 3.523, 8.089], [4.196, 8.689, 12.562], [9.48, 7.061, 9.424], [5.754, 0.817, 12.399], [3.374, 2.275, 11.968], [8.687, 8.076, 12.152], [4.299, 5.872, 10.455], [1.782, 6.828, 14.522], [1.939, 2.03, 12.645], [6.573, 4.87, 8.495], [2.074, 9.091, 7.58], [7.244, 1.154, 12.936], [5.852, 0.81, 10.777], [9.884, 1.587, 12.676], [4.672, 1.919, 12.877], [8.638, 0.664, 12.25], [6.244, 4.941, 6.888], [4.938, 7.596, 6.93], [1.471, 7.997, 8.576], [6.199, 8.6, 7.202], [1.042, 6.544, 6.051], [1.518, 5.007, 5.767], [0.704, 3.779, 6.487], [9.888, 9.164, 20.502], [10.223, 2.478, 18.993], [6.465, 6.609, 22.848], [9.965, 4.086, 22.658], [6.485, 3.745, 20.549], [8.215, 5.494, 23.14], [8.21, 9.373, 24.594], [8.123, 10.484, 20.804], [6.465, 4.085, 22.656], [1.41, 5.998, 17.654], [2.964, 6.609, 22.849], [1.158, 10.446, 21.014], [4.714, 5.495, 23.14], [1.213, 0.246, 23.126], [8.218, 6.934, 24.66], [8.159, 5.185, 20.999], [9.964, 1.366, 22.84], [2.57, 8.96, 12.679], [8.234, 7.911, 20.653], [8.276, 2.695, 20.603], [4.714, 5.234, 20.984], [4.712, 9.374, 24.598], [4.714, 6.933, 24.663], [1.529, 1.138, 17.206], [6.462, 9.337, 22.644], [4.712, 4.12, 24.609], [9.964, 6.612, 22.838], [4.712, 1.678, 24.654], [9.965, 9.34, 22.642], [6.465, 8.084, 24.23], [5.43, 6.954, 15.24], [4.734, 2.649, 20.862], [2.964, 9.335, 22.644], [8.188, 6.346, 19.243], [10.037, 3.753, 20.577], [4.712, 10.41, 21.073], [4.407, 6.33, 16.891], [1.213, 5.494, 23.139], [9.965, 8.082, 24.225], [1.215, 4.12, 24.611], [1.214, 1.678, 24.656], [6.984, 5.689, 15.044], [2.964, 8.083, 24.231], [2.963, 1.361, 22.838], [10.012, 5.285, 19.291], [4.592, 1.133, 19.424], [9.964, 2.828, 24.238], [6.464, 2.827, 24.236], [2.814, 3.625, 16.161], [1.273, 1.184, 19.351], [8.213, 4.12, 24.612], [3.541, 4.807, 18.815], [2.962, 4.085, 22.655], [4.809, 7.878, 20.623], [1.411, 5.33, 20.788], [4.712, 0.245, 23.124], [1.209, 6.933, 24.66], [6.464, 1.361, 22.842], [8.502, 1.42, 18.957], [3.068, 3.796, 20.523], [8.214, 1.678, 24.658], [2.974, 8.93, 20.578], [1.299, 2.718, 20.876], [6.361, 2.197, 18.997], [4.616, 1.313, 17.185], [1.213, 9.373, 24.596], [4.807, 6.395, 19.187], [8.214, 0.248, 23.125], [5.168, 9.92, 12.937], [6.131, 8.571, 15.946], [6.484, 9.047, 20.544], [2.964, 2.827, 24.234], [8.266, 2.988, 17.499], [10.082, 7.684, 18.87], [8.397, 5.791, 17.278], [10.201, 7.558, 12.627], [1.098, 7.938, 20.757], [5.824, 10.045, 18.92], [6.469, 5.148, 19.083], [2.938, 10.272, 19.149], [8.751, 5.162, 12.548], [9.996, 10.465, 18.987], [0.992, 6.581, 19.3], [2.99, 1.085, 14.937], [1.158, 8.147, 13.645], [6.321, 3.381, 15.924], [2.976, 5.173, 17.076], [7.564, 0.452, 17.259], [7.974, 4.357, 16.242], [6.642, 7.725, 18.674], [5.442, 5.303, 12.895], [9.195, 4.048, 15.14], [6.441, 1.975, 17.028], [2.958, 1.818, 16.429], [2.828, 7.305, 19.242], [7.197, 5.722, 13.147], [2.965, 2.338, 19.031], [6.625, 9.334, 17.435]]}, "run_times": ["melt and quench of 2 cells with the learned potential PET-MAD, 64 runs (170 atoms): 2,516 to 6,238 s each on 4 vCPUs (AMD EPYC, Intel Xeon).", "r²SCAN relaxation, 128 runs (170 atoms): 104 to 777 s each on 16 vCPUs (AMD EPYC, Intel Xeon).", "HSE06 single point, 4 runs (170 atoms): 717 to 987 s each on 16 vCPUs (AMD EPYC, Intel Xeon)."]}